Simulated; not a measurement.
{"formula": "NaMn(SCN)3·3H2O", "space_group": "P-3", "property": "band gap and magnetic moments under pressure", "method": {"name": "r²SCAN+rVV10, from cells of slightly less and more volume with the shape and atoms relaxed, at 0 K", "program": "dft", "known_error": "In our tests of r²SCAN on nine mostly stiff crystals without moments, the gap's dE/d ln V was on average 1.0 eV from the measured one and its dE/dP 7 meV per GPa, though a soft crystal's error per GPa can be many times that, and those tests say nothing of a magnet's slopes."}, "notes": ["Its molecules, chains or layers are only weakly bound to one another, so the modulus, and any slope per GPa, is rough.", "The remaining notes are on the crystal's structure and ground state.", "Without a U, the gap in r²SCAN+rVV10 of a compound with moments on an open d shell can be several times too narrow.", "r²SCAN+rVV10 can choose the wrong magnetic order, or give one to a crystal that really has none."], "structure": {"cell": {"a": 9.952, "c": 6.155}, "sites": [["Na", "1a", 0, 0, 0], ["Na", "1b", 0, 0, 0.5], ["Mn", "2d", "1/3", "2/3", 0.0311], ["C", "6g", 0.0248, 0.4166, 0.782], ["O", "6g", 0.0214, 0.8306, 0.7582], ["N", "6g", 0.147, 0.4835, 0.8665], ["H", "6g", 0.0718, 0.2706, 0.2579], ["H", "6g", 0.1064, 0.8099, 0.7719], ["S", "6g", 0.1432, 0.678, 0.3369]], "relaxed_in": "r²SCAN+rVV10", "starting_structure": "a measured one from the Crystallography Open Database"}, "values": {"gap_slope_with_pressure_meV_per_GPa": -111, "gap_slope_with_log_volume_eV": 2.11, "least_direct_gap_slope_with_log_volume_eV": 2.1, "log_moment_slope_with_log_volume": 0.02, "hydrostatic_bulk_modulus_GPa": 18.9}, "ground_state": {"method": "r²SCAN+rVV10", "program": "dft", "energy_above_hull_meV_per_atom": 151, "band_gap_eV": 2.95, "magnetic_order": "antiferromagnetic"}, "notes_on_the_results": {"notes": ["With 2% less and more volume (steps of 0.02 in ln V), and the shape and atoms relaxed, in the same magnetic order, the pressure changes by +0.40 and −0.35 GPa, which is a bulk modulus of 18.9 GPa. Each 1% of volume changes a by 0.21% and c by 0.58%.", "The r²SCAN+rVV10 gap changes by −44 meV when squeezed and by +41 meV when stretched, so dE/d ln V is 2.11 eV and dE/dP is −111.4 meV per GPa.", "The gap stays direct, so the least direct gap has nearly the same slope.", "The integral of the spin density's size, which is 0.25 μB per atom, changes by −0.05% when squeezed and by +0.05% when stretched, so d ln m/d ln V is 0.02.", "The remaining notes are on the crystal's structure and ground state.", "Its volume ends 6% smaller than in the measured structure from which it began. The calculation leaves out thermal and zero-point expansion."]}, "run_times": {"this_property": ["r²SCAN+rVV10 relaxation in a fixed cell, 5 runs (40 atoms, 72 k-points, spin-polarised): from 29 s (1 step) to 82 s (6 steps) on 16 vCPUs (AMD EPYC), summing to 4.4 min.", "r²SCAN+rVV10 single point with band energies, 3 runs (40 atoms, 72 k-points, bands at 27 k-points, spin-polarised): 30 to 39 s each on 16 vCPUs (AMD EPYC), summing to 1.8 min.", "Together these used 99 vCPU-minutes."]}}